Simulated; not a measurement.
{"series": "Permittivity and gap: perovskite BaTiO₃ with 4 M for Ba and 4 Zr for Ti in 8 formula units, with its cations in a quasi-random order, stress-free", "what_changes": "M", "about": "These values are gathered from the members' own records, and the series may have further members that aren't given here. A pair of members is compared in the methods that have both. The methods disagree on it if two put it in opposite orders, each by more than any stated margin, and it's otherwise too close to tell if one is within that margin. Signs are counted likewise. A percentage is null where the mean size is within the margin. Agreement between methods doesn't show that they're right.", "quantities": [{"quantity": "1000 over the mean static permittivity", "methods_and_checks": ["DFT in VASP at 0 K, in small ordered cells, from structures that the learned potential PET-MAD proposed. Each functional has its own relaxations. A ferroelectric cell's permittivity is that of one frozen domain. So a dopant or strain that makes it more polar can lower it here, and yet raise it at room temperature, by bringing the Curie point nearer. No such permittivity has a check against measurements. Of the checks against measurements that bear on such cells, r²SCAN+rVV10 passed 2 and missed 3, as the members' records say. It missed the check of changes with doping and alloying. A doped cell is one arrangement in one shape of cell, either of which can decide the sign of a change."], "members": [{"member": "Ca", "note": "As the cell repeats, its added Ca and Zr atoms form an endless network of sites under 4 Å apart. Its own record lists a doubt."}, {"member": "Sr", "note": "As the cell repeats, its added Sr and Zr atoms form an endless network of sites under 4 Å apart. By formal charges, its ions' shifts give a polarisation in µC/cm² of 13 in r²SCAN+rVV10, 14.4 in PBEsol and 12.4 in the LDA. Its own record lists a doubt.", "r²SCAN+rVV10": 16.4, "PBEsol": 14.4, "LDA": 15.9}]}, {"quantity": "the permittivity between fields of ±1 MV/cm along the most polarisable axis", "methods_and_checks": ["DFT in VASP at 0 K, in small ordered cells, from structures that the learned potential PET-MAD proposed. Each functional has its own relaxations. Of the checks against measurements that bear on such cells, r²SCAN+rVV10 passed none and missed 1, as the members' records say. A doped cell is one arrangement in one shape of cell, either of which can decide the sign of a change."], "members": [{"member": "Ca", "note": "As the cell repeats, its added Ca and Zr atoms form an endless network of sites under 4 Å apart. The field switches it in r²SCAN+rVV10 and PBEsol. Its own record lists a doubt."}, {"member": "Sr", "note": "As the cell repeats, its added Sr and Zr atoms form an endless network of sites under 4 Å apart. The field switches it in the LDA. Its own record lists a doubt.", "r²SCAN+rVV10": 63.4, "PBEsol": 74.4, "LDA": 136.0}]}, {"quantity": "the gap, in eV", "methods_and_checks": ["DFT in VASP at 0 K, in small ordered cells, from structures that the learned potential PET-MAD proposed. Each functional has its own relaxations, but for the hybrids and any G₀W₀, which are on the r²SCAN+rVV10 structures. Of the checks against measurements that bear on such cells, HSE06 passed 1 and missed none, as the members' records say. A doped cell is one arrangement in one shape of cell, either of which can decide the sign of a change."], "members": [{"member": "Ca", "note": "As the cell repeats, its added Ca and Zr atoms form an endless network of sites under 4 Å apart. Its own record lists a doubt.", "r²SCAN+rVV10": 2.99, "PBEsol": 2.6, "LDA": 2.54, "HSE06": 4.14, "dielectric-dependent hybrid": 4.35}, {"member": "Sr", "note": "As the cell repeats, its added Sr and Zr atoms form an endless network of sites under 4 Å apart. Its own record lists a doubt.", "r²SCAN+rVV10": 3.04, "PBEsol": 2.65, "LDA": 2.59, "HSE06": 4.18, "dielectric-dependent hybrid": 4.38}], "agreement": {"margin": 0.02, "all methods": {"on_each_member's_sign": {"agree": 2, "disagree": 0}, "on_each_pair's_order": {"agree": 1, "disagree": 0}}, "PBEsol against r²SCAN+rVV10": {"on_each_member's_sign": {"agree": 2, "disagree": 0}, "on_each_pair's_order": {"agree": 1, "disagree": 0}, "mean_difference": -0.39, "mean_absolute_difference_as_percent_of_the_mean_size": 12.9, "mean_absolute_difference_in_changes_between_members_as_percent_of_their_mean_size": 0.0}, "LDA against r²SCAN+rVV10": {"on_each_member's_sign": {"agree": 2, "disagree": 0}, "on_each_pair's_order": {"agree": 1, "disagree": 0}, "mean_difference": -0.45, "mean_absolute_difference_as_percent_of_the_mean_size": 14.9, "mean_absolute_difference_in_changes_between_members_as_percent_of_their_mean_size": 0.0}, "HSE06 against r²SCAN+rVV10": {"on_each_member's_sign": {"agree": 2, "disagree": 0}, "on_each_pair's_order": {"agree": 1, "disagree": 0}, "mean_difference": 1.14, "mean_absolute_difference_as_percent_of_the_mean_size": 38.0, "mean_absolute_difference_in_changes_between_members_as_percent_of_their_mean_size": 20.0}, "dielectric-dependent hybrid against r²SCAN+rVV10": {"on_each_member's_sign": {"agree": 2, "disagree": 0}, "on_each_pair's_order": {"agree": 1, "disagree": 0}, "mean_difference": 1.35, "mean_absolute_difference_as_percent_of_the_mean_size": 44.8, "mean_absolute_difference_in_changes_between_members_as_percent_of_their_mean_size": 40.0}}}]}